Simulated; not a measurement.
{"reaction": "Sc(SiH3)3 → Sc(SiH3)2 + SiH3", "what": "Loss of SiH3 from tris(silyl)scandium as a radical, in the gas", "ligands": {"SiH3": "silyl"}, "about": "Each species is calculated as one uncharged molecule in vacuum, in its lowest form found, whatever its form in a real solid, liquid or vapour. Molecules are chosen to fill series, and some have never been made.", "series": ["Loss of SiH3 from M(SiH3)3 as a radical, in the gas", "Loss of X from ScX3 as a radical, in the gas", "Loss of SiH3 from Sc(SiH3)Z2 as a radical, in the gas"], "method": {"program": "The DFT code, in Gaussian basis sets, with all electrons and scalar relativity (X2C).", "structures": "Shapes, conformers and spins were searched with the learned potential OrbMol-v2. The lowest few of each spin were then relaxed in PBE0-D3(BJ), which also gave the harmonic vibrations. That used x2c-TZVPPall on C and H, and the energies' basis on other atoms.", "energies": "Single points on those structures, each with a search for lower electronic states, in x2c-TZVPPall (quadruple zeta from K on) with added diffuse functions, and with no counterpoise correction. Open shells are unrestricted, and so is a singlet where that lowers it. Each species has the spin that is lowest in ωB97M-V, which is the main method. ωB97M(2) is a double hybrid. Its second-order term can fail badly for a partly filled d shell, above all in the first row.", "CCSD(T)": "On restricted Hartree–Fock orbitals, in x2c-TZVPPall, plus MP2's change on going to x2c-QZVPPall with added diffuse functions. Hf to Hg instead have cc-pwCVTZ-PP and cc-pwCVQZ-PP, with core potentials. The valence is correlated, with any shells just under it, and the rest is frozen. It isn't extrapolated to a complete basis. Where CCSD(T)'s reference wasn't Hartree–Fock's lowest determinant, both runs of MP2 kept that reference, by maximum overlap. ", "thermal_terms": "An ideal gas at 1 bar, of rigid rotors with PBE0-D3(BJ)'s unscaled harmonic vibrations. The entropy of modes under about 100 cm⁻¹ is damped by Grimme's formula. Only one conformer counts, so entropies and free energies of floppy molecules are rough. All the methods share these terms, and the spin–orbit shift.", "charges_and_bond_orders": "Intrinsic charges and spin populations come from the DFT code's own form of intrinsic atomic orbitals, and bond orders are Wiberg–Mayer indices in similar orbitals.", "spin_orbit_coupling": "Only degenerate radicals' first-order lowering is counted, from their PBE0 orbitals, or for a free atom from the DFT code's built-in PBE atom."}, "check_against_measurements": "This reaction counts as unchecked, as the check had too few cases like it. On 30 measured transition metals' bond enthalpies (nearly all to F, Cl or methyl, and none of them to Zr or Hf), ωB97M-V is off by a mean of 18 kJ/mol (4.8%), and passes the marks that were set beforehand.", "check_of_the_search": "Of 139 random reactions that were searched again, with 2.5 times the effort and other random starts, 0 of 263 species and 2 of 32 saddles came out over 4 kJ/mol lower. The largest fall in a barrier was 41 kJ/mol (13%). The reaction enthalpies moved by a mean of 0.1 kJ/mol (0.04%). That leaves out 1 whose repeat hadn't ended.", "doubts": ["Some of these results are doubtful; see the notes after them."], "products_less_reactants": {"enthalpy_at_298_K_kJ_per_mol": {"ωB97M-V": 206.0, "PBE0-D3(BJ)": 208.9, "r²SCAN-D4": 203.9, "ωB97M(2)": 210.1, "CCSD(T)": 232.8}, "agreement": "The 5 values agree on its sign. They span 29 kJ/mol, or 14% of ωB97M-V's.", "its_parts_kJ_per_mol": {"ωB97M-V electronic energy": 211.7, "spin–orbit shift": 0.0, "PBE0-D3(BJ) zero-point energy": -5.5, "heating to 298 K": -0.2}, "PBE0-D3(BJ)_entropy_at_298_K_J_per_mol_K": 149, "ωB97M-V_Gibbs_energy_at_1_bar_kJ_per_mol": {"298 K": 162, "500 K": 129, "700 K": 97}, "D3(BJ)_dispersion's_part_of_PBE0's_value_kJ_per_mol": 7.2}, "the_broken_bond_in_PBE0-D3(BJ)": {"ligand": "SiH3", "distances_Å": {"Sc–Si": 2.722}, "bond_order": 0.83, "relaxed_force_constant_N_per_m": 94, "ligand's_intrinsic_charge_e": -0.41, "ligand's_Bader_charge_e": -0.56, "electronic_energy_to_part_the_unrelaxed_fragments_kJ_per_mol": 221, "their_relaxation_afterwards_kJ_per_mol": {"the rest": -1, "the ligand": -6}}, "ceilings_on_the_rate": {"method": "A rough ceiling, as no path was searched: the equilibrium constant, times the rate at which the two products would rejoin if every collision of hard spheres 5 Å across did so, and at most kT/h. A barrier to rejoining, a change of spin or the need to line up makes the real rate lower, perhaps by powers of ten. It's the forward rate alone, in the high-pressure limit, so a small molecule at a reactor's pressure can be far slower, and a surface far faster. The rates aren't checked against measurements, and an error of 10 kJ/mol changes one 8-fold at 300 °C. The methods share their entropies, whose error can be tenfold too, and isn't in the spread.", "200 °C": {"log10_of_the_rate_per_s": {"ωB97M-V": -4.8, "PBE0-D3(BJ)": -5.2, "r²SCAN-D4": -4.6, "ωB97M(2)": -5.3, "CCSD(T)": -7.8}, "spread_across_methods_in_powers_of_ten": 3.2, "in_ωB97M-V": {"set_by": "the products' parting", "ΔH_kJ_per_mol": 204, "log10_of_the_prefactor_of_exp(−ΔH/RT)_per_s": 17.6}}, "300 °C": {"log10_of_the_rate_per_s": {"ωB97M-V": -0.8, "PBE0-D3(BJ)": -1.1, "r²SCAN-D4": -0.7, "ωB97M(2)": -1.2, "CCSD(T)": -3.3}, "spread_across_methods_in_powers_of_ten": 2.6, "in_ωB97M-V": {"set_by": "the products' parting", "ΔH_kJ_per_mol": 202, "log10_of_the_prefactor_of_exp(−ΔH/RT)_per_s": 17.6}}, "400 °C": {"log10_of_the_rate_per_s": {"ωB97M-V": 1.9, "PBE0-D3(BJ)": 1.7, "r²SCAN-D4": 2.1, "ωB97M(2)": 1.6, "CCSD(T)": -0.1}, "spread_across_methods_in_powers_of_ten": 2.2, "in_ωB97M-V": {"set_by": "the products' parting", "ΔH_kJ_per_mol": 201, "log10_of_the_prefactor_of_exp(−ΔH/RT)_per_s": 17.5}}}, "species": [{"species": "Sc(SiH3)3", "name": "tris(silyl)scandium", "formula": "H9ScSi3", "spin": "singlet", "starts_relaxed": {"by the learned potential": 16, "by DFT, until clearly higher": 1}, "in_PBE0-D3(BJ)": {"bonds_to_the_centre": [{"ligand": "SiH3", "count": 3, "distances_Å": {"Sc–Si": 2.722}, "bond_order": 0.83, "relaxed_force_constant_N_per_m": 94, "ligand's_intrinsic_charge_e": -0.41}], "angles_degrees": {"Si–Sc–Si": [119, 120, 121]}, "centre's_charge_e": {"intrinsic": 1.23, "Bader": 1.69}, "dipole_moment_D": 0.08, "highest_filled_level_eV": -6.88, "orbital_gap_eV": 3.8, "zero_point_energy_kJ_per_mol": 180.8, "entropy_at_298_K_J_per_mol_K": 446, "strongest_harmonic_infrared_bands_[cm⁻¹,km/mol]": [[820, 899], [930, 194], [2146, 226], [2157, 280], [2164, 267]], "atoms_Å": "Sc 0.000 0.000 0.000; Si -1.560 -1.551 -1.603; H -0.845 -2.719 -2.207; H -2.139 -0.783 -2.751; H -2.738 -2.123 -0.876; Si -1.042 2.268 1.086; H -0.856 3.453 0.188; H -0.422 2.651 2.392; H -2.516 2.180 1.332; Si 2.569 -0.738 0.512; H 3.405 -0.774 -0.731; H 2.660 -2.116 1.091; H 3.291 0.160 1.466"}}, {"species": "Sc(SiH3)2", "name": "bis(silyl)scandium", "formula": "H6ScSi2", "spin": "doublet", "⟨S²⟩_in_ωB97M-V": 0.752, "starts_relaxed": {"by the learned potential": 16, "by DFT, until clearly higher": 4}, "in_PBE0-D3(BJ)": {"bonds_to_the_centre": [{"ligand": "SiH3", "count": 2, "distances_Å": {"Sc–Si": 2.746}, "bond_order": 0.79, "relaxed_force_constant_N_per_m": 85, "ligand's_intrinsic_charge_e": -0.45}], "angles_degrees": {"Si–Sc–Si": [123]}, "centre's_charge_e": {"intrinsic": 0.9, "Bader": 1.2}, "centre's_intrinsic_spin_population": 1.07, "dipole_moment_D": 4.8, "highest_filled_level_eV": -5.37, "orbital_gap_eV": 2.97, "zero_point_energy_kJ_per_mol": 119.9, "entropy_at_298_K_J_per_mol_K": 378, "strongest_harmonic_infrared_bands_[cm⁻¹,km/mol]": [[822, 509], [844, 139], [933, 127], [2140, 426], [2157, 179]], "atoms_Å": "Sc 0.000 0.000 0.000; Si 2.369 1.234 -0.635; H 2.476 1.648 -2.072; H 3.566 0.369 -0.388; H 2.627 2.490 0.141; Si -0.155 -2.570 0.954; H -0.812 -2.689 2.297; H -0.931 -3.503 0.072; H 1.186 -3.214 1.118"}}, {"species": "SiH3", "name": "silyl radical", "formula": "H3Si", "smiles": "[SiH3]", "spin": "doublet", "⟨S²⟩_in_ωB97M-V": 0.751}], "notes_on_the_results": {"doubts": ["ωB97M-V's reaction energy is 27 kJ/mol below CCSD(T)'s 239 (both electronic), so the main value is unsure.", "The DFT code warned of Sc(SiH3)2 in CCSD(T) (excited root, other roots, reference not lowest), so that method's value is less sure."]}, "run_times": ["search over shapes, conformers and spins, with the learned potential OrbMol-v2, 3 runs (4 to 13 atoms): 11 to 32 s each on 4 vCPUs (AMD EPYC, Intel Xeon).", "PBE0-D3(BJ) relaxations and vibrations, in the DFT code, 3 runs (4 to 13 atoms): 9 to 596 s each on 4 vCPUs (AMD EPYC).", "single points in four functionals, with PBE0's charges and bond orders, in the DFT code, 3 runs (4 to 13 atoms): 11 to 283 s each on 4 vCPUs (AMD EPYC).", "CCSD(T) in a triple-zeta basis, and MP2 in a quadruple-zeta one, in the DFT code (13 atoms): 58 s on 16 vCPUs (AMD EPYC).", "CCSD(T) in a triple-zeta basis, and MP2 in a quadruple-zeta one, in the DFT code, 2 runs (9 atoms): 293 to 435 s each on 8 vCPUs (AMD EPYC).", "CCSD(T) in a triple-zeta basis, and MP2 in a quadruple-zeta one, in the DFT code (4 atoms): 4 s on 4 vCPUs (AMD EPYC).", "PBE0-D3(BJ) single points of the two unrelaxed fragments, in the DFT code (9 atoms): 21 s on 4 vCPUs (AMD EPYC)."]}